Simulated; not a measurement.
{"step": "Al(CH3CH(CH2)CH3)2F* → Al(CH3CH(CH2)CH3)F* + CH3CH(CH2)CH3*", "abbreviations": {"CH3CH(CH2)CH3": "isobutyl, C4H9"}, "face": "NiAl(110)", "about": "Part of a network of reactions for the thermal atomic layer deposition of NiAl on itself. The slab was cut from the crystal at rev-vdW-DF2's lattice (a = 2.881 Å), and is 6.2 Å thick, with its lowest 50% of atoms held and Al and Ni outermost. In rev-vdW-DF2 it had the lowest surface energy of 8 endings of 5 low-index faces that aren't polar, each in its smallest cell, at chemical potentials midway between those of the film's equilibria with its two neighbouring solids. In rev-vdW-DF2's tests of this slab with Cl, CO and an adatom, a finer k-mesh than the energies' moved an energy of adsorption by up to 0.02 eV (1.2%), a wider cell (where the site was the same) by 0.01 eV (1.1%), and more held layers by 0.04 eV (2.9%), where the percentages are of those energies' mean size.", "method": "Plane-wave PAW DFT in our DFT code. rev-vdW-DF2 made the structures and vibrations, from starts that learned potentials proposed, and r²SCAN+rVV10, optB88-vdW and RPBE are single points on those structures. optB88-vdW is close kin to rev-vdW-DF2, so their agreement shows little, and RPBE has no dispersion, so it binds large fragments too weakly. A star marks what is adsorbed. Each fragment is alone in its cell on a clean face, where a film that grows is crowded and rough. Energies are electronic, with no zero-point energy unless they say so. The slab is Al56Ni56, with its lowest 56 atoms held, in a cell of 1.64 nm² by 27.5 Å, with a dipole correction. Its k-mesh is 2×2 shifted for structures and 3×3 for energies, which are extrapolated from a Gaussian smearing of 0.2 eV. Each energy had a search for lower electronic states. rev-vdW-DF2's also tested for a magnet, and the other methods have spin only where it found one. Wavenumbers are with the slab held still, so by the reduced mass the stretch of a bond to one of its atoms is too low, by up to about half where that atom is much the lighter. Reactants and products are each at their lowest found, and apart, from runs that aren't among those timed here. Free molecules and solids were relaxed in rev-vdW-DF2 too, in cells and meshes of their own, and each method has one cutoff for them and the slab. Atoms count as bonded within 1.22 times the sum of their covalent radii plus 0.1 Å, and hollows of different stacking aren't told apart.", "search": "The learned potential PET-MAD began 18 scans and 40 guesses with the bonds half made, and refined the lowest, which it also tried at 24 other places. Another learned potential climbed from 32 copies of the lowest tops. DFT tried 3 of the lowest paths, and a lower one may exist. Moves between sites and conformers are taken to be faster than the step. One calculator jumped between all these structures, which is the likely cause of any warning on its trajectory's energy.", "known_errors": ["Against 15 barriers of small molecules on Ru, Rh, Ir and NiAl, derived from measurements (three are those of functionals that match molecular beams, one of them RPBE), the mean absolute error was 0.41 eV (46% of the mean size) in rev-vdW-DF2, 0.50 (55%) in r²SCAN+rVV10, 0.35 (39%) in optB88-vdW and 0.16 (18%) in RPBE. On average rev-vdW-DF2 put the 7 from the gas 0.56 eV (77%) too low, the 5 splittings on the surface 0.29 eV (31%) too low and the 3 recombinations 0.28 eV (22%) too high. In rev-vdW-DF2, 29 differences between them of over 0.2 eV (0.87 on average) were 58% off, and 86% had the right sign. So rev-vdW-DF2 missed our pass mark (0.2 eV and 25%, with differences under 50% off and 85% right in sign). RPBE met it. Trends between faces are barely tested. No measured case had a halogen, a precursor or a large ligand, or was on Mo or a silicide.", "In all 26 whole reactions that were checked against tabulated enthalpies (of metal halides, carbonyls and RuO₄), all four methods put the way from the gaseous precursor to the film too far uphill, by a mean 1.6 to 1.9 eV a molecule (47% to 57% of the mean size). Their spread doesn't show this error, and how it's shared among the steps is unknown.", "A random 162 steps were searched again on PET-MAD alone, about three times as hard and from another seed. In rev-vdW-DF2 its top was over 0.1 eV lower (about 14% of a typical barrier) in 24, and that much higher in 11. Only 10 of the lower ones were converged saddles that lead to the products, and those were at most 0.5 eV lower.", "As a test of the program alone, VASP made r²SCAN+rVV10 single points on the same structures for 1099 steps of smaller fragments without spin. Its barriers differed from our DFT code's by a mean 0.004 eV (0.6% of their mean size), and by at most 0.03."], "outcome": "The top is a saddle that was converged on DFT's forces, with a negative curvature along its mode. DFT relaxations from its two sides gave the structures before and after it. Those could stop at 0.05 eV/Å, so either may be a shelf and no true minimum.", "top_above_the_reactants_eV": {"rev-vdW-DF2": 0.34, "r²SCAN+rVV10": 0.3, "optB88-vdW": 0.37, "RPBE": 0.25, "range": "0.12 eV, 38% of their mean size (0.07 eV without RPBE)"}, "top_above_the_free_molecule_eV": {"rev-vdW-DF2": -1.39, "r²SCAN+rVV10": -1.62, "optB88-vdW": -1.5, "RPBE": 0.08, "range": "1.70 eV, 148% of their mean size (0.23 eV without RPBE)", "signs": "differ, but only by RPBE's"}, "reaction_energy_eV": {"rev-vdW-DF2": 0.21, "r²SCAN+rVV10": 0.09, "optB88-vdW": 0.33, "RPBE": 0.07, "range": "0.26 eV, 149% of their mean size (0.24 eV without RPBE)", "signs": "agree"}, "rates": {"about": "By transition-state theory, at kT/h over the highest in free energy of the top and the two sides, with no tunnelling, diffusion or count of equivalent paths. Where two fragments meet, a constant is per site, and is to be multiplied by both coverages. The adsorbate's atoms vibrate harmonically on a rigid slab, with imaginary modes and those under 50 cm⁻¹ raised to that, which understates the entropy of what is loosely bound.", "°C": [200, 300, 400], "forward": {"rev-vdW-DF2_zero_point_change_to_the_top_eV": 0.02, "rev-vdW-DF2_prefactor_over_the_top_at_300_°C_per_s": "1.8e+12", "log10_rate_constant_per_s": {"rev-vdW-DF2": [8.4, 9.1, 9.6], "r²SCAN+rVV10": [8.8, 9.4, 9.9], "optB88-vdW": [8.1, 8.8, 9.4], "RPBE": [9.4, 9.9, 10.3], "range": [1.3, 1.1, 0.9], "range_without_RPBE": [0.7, 0.6, 0.5]}}, "backward": {"rev-vdW-DF2_zero_point_change_to_the_top_eV": 0.02, "rev-vdW-DF2_prefactor_over_the_top_at_300_°C_per_s": "7.6e+11", "log10_rate_constant_per_s": {"rev-vdW-DF2": [10.3, 10.6, 10.8], "r²SCAN+rVV10": [9.5, 9.9, 10.2], "optB88-vdW": [11.2, 11.3, 11.4], "RPBE": [9.7, 10.1, 10.4], "range": [1.7, 1.4, 1.2], "range_without_RPBE": [1.7, 1.4, 1.2]}}, "from_the_gas": {"about": "Of an ideal gas that is trapped at every collision, and then either leaves or takes this step, on 15 sites a nm².", "collisions_per_site_and_s_at_10_Pa": [6400.0, 5800.0, 5300.0], "log10_chance_per_collision": {"rev-vdW-DF2": [0.0, 0.0, 0.0], "r²SCAN+rVV10": [0.0, 0.0, 0.0], "optB88-vdW": [0.0, 0.0, 0.0], "RPBE": [-7.8, -7.6, -7.3], "range": [7.8, 7.6, 7.3], "range_without_RPBE": [0.0, 0.0, 0.0]}}}, "in_rev-vdW-DF2": {"apart": {"Al(CH3CH(CH2)CH3)2F*": "Al to 1 Al and 1 Ni; F to 1 Al", "Al(CH3CH(CH2)CH3)F*": "Al to 2 Al and 2 Ni; F to 1 Al", "CH3CH(CH2)CH3*": "C to 1 Al and 1 Ni"}, "along_the_path": {"before": {"eV_against_the_top_on_the_structures_mesh": -0.04, "parting_Al1–C2_Å": 2.22, "bonded": "Al to 2 Al and 1 Ni; C to 1 Al; F to 1 Al"}, "top": {"eV_against_the_top_on_the_structures_mesh": 0.0, "parting_Al1–C2_Å": 2.75, "bonded": "Al to 2 Al and 1 Ni; C to 1 Al; F to 1 Al"}, "after": {"eV_against_the_top_on_the_structures_mesh": -0.13, "parting_Al1–C2_Å": 3.79, "bonded": "Al to 2 Al and 2 Ni; C to 1 Al; F to 1 Al"}}, "at_the_top": {"bonds_to_the_slab_Å": {"Al1–Ni(s)": [2.29], "Al1–Al(s)": [2.85, 3.05], "C2–Al(s)": [2.09], "F28–Al(s)": [1.94]}, "own_bonds_Å": {"C2–C5": 1.54, "C5–C7": 1.53, "C5–C11": 1.52, "Al1–C15": 1.97, "C15–C18": 1.54, "C18–C20": 1.53, "C18–C24": 1.53, "Al1–F28": 1.81}, "bader_charge_e": -0.32, "bader_charges_e": {"Al1": 2.08, "C2": -0.63, "C5": 0.07, "C7": 0.02, "C11": 0.01, "C15": -0.69, "C18": 0.08, "C20": 0.03, "C24": 0.01, "F28": -0.96}, "work_function_eV": {"clean": 4.87, "with_it": 4.54}, "d_band_centre_of_the_bonded_atoms_when_clean_eV": -1.54, "largest_move_of_a_slab_atom_Å": 0.29, "wavenumbers_cm-1": "52i 28 43 50 56 73 90 93 121 136 145 182 199 207 235 245 252 274 285 300 354 370 382 394 416 508 513 587 631 664 796 803 891 897 929 932 939 940 988 990 1043 1047 1142 1142 1152 1158 1181 1199 1284 1294 1305 1311 1343 1347 1354 1365 1366 1383 1420 1429 1431 1437 1444 1446 1448 1452 2780 2798 2840 2887 2891 2894 2910 2922 2929 2934 2954 2966 2983 2989 2990 2995 2996 3003", "structure_Å": "Al1 0.00 0.00 1.99; C2 2.72 -0.16 2.35; H3 3.13 0.87 2.40; H4 1.85 -0.11 3.05; C5 3.70 -1.15 3.01; H6 4.54 -1.32 2.29; C7 4.31 -0.55 4.29; H8 3.52 -0.34 5.03; H9 4.83 0.39 4.07; H10 5.03 -1.25 4.75; C11 3.04 -2.50 3.29; H12 3.77 -3.22 3.71; H13 2.21 -2.39 4.01; H14 2.63 -2.94 2.37; C15 -0.67 0.76 3.67; H16 -1.71 0.38 3.76; H17 -0.12 0.35 4.54; C18 -0.68 2.30 3.74; H19 -1.16 2.69 2.82; C20 -1.51 2.81 4.93; H21 -1.08 2.45 5.88; H22 -1.54 3.91 4.95; H23 -2.55 2.44 4.87; C24 0.74 2.87 3.80; H25 1.34 2.57 2.92; H26 1.27 2.50 4.69; H27 0.73 3.97 3.83; F28 0.06 -1.81 2.02; Al(s) 0.16 -2.13 0.10; Al(s) 2.50 -0.38 0.29; Ni(s) 0.12 0.49 -0.24"}}, "notes": ["Whatever has over nine atoms other than H is in a wider cell than the rest. Each energy is taken against its own cell's clean slab.", "No barrier was sought between the gas and its adsorbed state."], "run_times": ["a search for a fragment's poses with the learned potential PET-MAD (140 atoms): 923 s on 16 vCPUs (AMD EPYC).", "a search for a step's saddles with the learned potential PET-MAD (140 atoms): 1,365 s on 16 vCPUs (AMD EPYC).", "rev-vdW-DF2 search for a saddle and its ends in our DFT code, with the learned potential PET-MAD choosing the steps (140 atoms): 1,941 s on 16 vCPUs (AMD EPYC).", "rev-vdW-DF2 relaxation of a slab in our DFT code (112 atoms): 39 s on 16 vCPUs (AMD EPYC).", "rev-vdW-DF2 single point on a slab in our DFT code, with a search for lower electronic states, 3 runs (112 to 140 atoms): 33 to 513 s each on 16 vCPUs (AMD EPYC).", "r²SCAN+rVV10 single point on a slab in our DFT code, with a search for lower electronic states, 2 runs (112 to 140 atoms): 213 to 290 s each on 16 vCPUs (AMD EPYC).", "optB88-vdW single point on a slab in our DFT code, with a search for lower electronic states, 2 runs (112 to 140 atoms): 73 to 130 s each on 16 vCPUs (AMD EPYC).", "RPBE single point on a slab in our DFT code, with a search for lower electronic states, 2 runs (112 to 140 atoms): 48 to 71 s each on 16 vCPUs (AMD EPYC).", "searches for saddles and their ends with a learned potential, and not DFT (140 atoms): 10 s on one shared H100.", "rev-vdW-DF2 force constants of an adsorbate by finite differences in our DFT code, 5 runs (140 atoms): 725 to 1,036 s each on 16 vCPUs (AMD EPYC)."]}